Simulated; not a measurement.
{"formula": "Ca2Ta2O7", "space_group": "C2/m", "property": "point defect", "of": {"defect": "Ni on Ta's site"}, "method": {"name": "HSE06 supercell at one k-point, with the atoms held where r²SCAN left them after a search in PBEsol, and corrected for its size", "program": "VASP 6.6.1, with our DFT code for the band gap and the permittivities, and pydefect 0.10.1 for the correction", "known_error": "Twelve levels of V to Ni in five semiconductors, none an oxide or halide, lay 0.2 eV too near the valence band on average and up to 0.75."}, "notes": ["Charges from +3 to −4 were calculated, in a supercell of 66 atoms whose images lie 9.7 Å apart. There, at one mean-value k-point, away from Γ, VASP relaxed 43 defect structures with PBEsol, and then, with r²SCAN, the best at each charge that the defect held. A relaxation stops, often at its first step in the second functional, once it is predicted to gain under 4 meV more in the first or 8 meV in the second, and that gain is counted. One that runs out of steps may have up to 50 meV left. The size correction (after Kumagai and Oba) uses a static permittivity of 6.7 to 14.2 by axis.", "Only the nearest neighbours are listed, so longer bonds may be left out.", "In such a compound of Ta, HSE06's gap may be too wide as well as too narrow, and the levels' depths err with it.", "The remaining notes are on the crystal's structure and ground state.", "In a wide-gap oxide of Ti, V, Nb, Ta, Mo or W, the gap in r²SCAN is typically 0 to 15% below the measured edge of absorption, by our tests."], "caution": "Some of these results are doubtful; see the notes after them.", "values": {"host_band_gap_eV": 6.25, "stable_charges": [2, 1, -1, -2, -3], "further_charges_may_be_stable": true, "transition_levels": [{"charges": "+2/+1", "above_valence_band_eV": 1.05, "below_conduction_band_eV": 5.2}, {"charges": "+1/-1", "above_valence_band_eV": 1.69, "below_conduction_band_eV": 4.56}, {"charges": "-1/-2", "above_valence_band_eV": 2.48, "below_conduction_band_eV": 3.77}, {"charges": "-2/-3", "above_valence_band_eV": 4.78, "below_conduction_band_eV": 1.47}]}, "structure": {"cell": {"a": 6.709, "b": 9.698, "c": 5.514, "beta": 100.68}, "sites": [["Ca", "4g", 0, 0.3122, 0], ["Ta", "4i", 0.255, 0, 0.3906], ["O", "2c", 0, 0, 0.5], ["O", "4i", 0.4345, 0, 0.707], ["O", "8j", 0.2265, 0.1588, 0.2055]], "relaxed_in": "r²SCAN", "starting_structure": "a calculated one from the Alexandria database"}, "ground_state": {"method": "r²SCAN", "program": "our DFT code", "energy_above_hull_meV_per_atom": 58, "magnetic_order": "none"}, "notes_on_the_results": {"notes": ["VASP then ran HSE06 on seven of the defect's structures and on the perfect cell, with the atoms held. Those are the states that were stable in r²SCAN or might become so, with any other spin that lay lowest in PBEsol but that neither of the two could hold, and the hybrid hasn't tested any other charge. The valence-band top is the perfect cell's highest level, moved by r²SCAN's step from its k-point to the true top, and the gap of 6.2 eV is HSE06's by our DFT code. These values leave out spin–orbit coupling, which narrows the ground state's gap by 0.05 eV.", "As the Fermi level rises through the gap, the defect's charge goes from +2 to +1, then −1, then −2, then −3. (+2/+1) lies 1.05 eV above the valence-band top and 5.20 eV below the conduction-band bottom. (+1/−1) lies 1.69 eV above the valence-band top and 4.56 eV below the conduction-band bottom. It takes more than one electron at once (negative U), and there the charge 0 lies 0.42 eV higher. (−1/−2) lies 2.48 eV above the valence-band top and 3.77 eV below the conduction-band bottom. (−2/−3) lies 4.78 eV above the valence-band top and 1.47 eV below the conduction-band bottom.", "Counting from the valence-band top, the study from r²SCAN's energies, in the same gap, has (+2/+1) at 1.04 eV; (+1/0) at 1.34 eV; (0/−1) at 1.80 eV; (−1/−2) at 2.91 eV; (−2/−3) at 5.08 eV.", "At a charge of −3, with two unpaired electrons and 88% of the atoms' spin on one Ni, it has 3 O at 1.84 to 1.91 Å, where Ta had 4 O at 1.84 to 1.93 Å (of which 1 O is now 2.46 Å away), and lies 0.3 Å off the site. At a charge of −2, with three unpaired electrons and 71% of the atoms' spin on one Ni, it has 4 O at 1.80 to 1.95 Å, where Ta had 4 O at 1.84 to 1.93 Å. At a charge of −1, with four unpaired electrons and 56% of the atoms' spin on one Ni, it has 4 O at 1.75 to 1.92 Å, where Ta had 4 O at 1.84 to 1.93 Å. At a charge of +1, with two unpaired electrons and 54% of the atoms' spin on one Ni, it has 5 O at 1.73 to 2.00 Å, where Ta had 4 O at 1.84 to 1.93 Å, and lies 0.3 Å off the site, and one O atom has moved 1.3 Å off its site, and two O have formed a bond of 1.45 Å. At a charge of +2, with three unpaired electrons and 93% of the atoms' spin on one Ni and three O, it has 4 O at 1.68 to 1.86 Å, where Ta had 4 O at 1.84 to 1.93 Å (of which 1 O is now 2.49 Å away), and lies 0.5 Å off the site, and one O atom has moved 1.9 Å off its site, and two O have formed a bond of 1.33 Å.", "At a charge of +2, HSE06 leaves a force of 1.9 eV/Å, net of any in the perfect cell, on an atom, so that state might gain up to some tenths of an eV by relaxing.", "Where Ni has a partly filled d or f shell, its levels are less sure, since its structures and spins come from semilocal functionals, and a hybrid too can misplace such a shell. At a charge of −4 a state with three unpaired electrons lay lowest in PBEsol, but had some of its charge in a band. So the one that was kept, with one unpaired electron, may be an excited state, and that charge more stable than it seems.", "These further numbers aren't settled. A state at a charge of −4 isn't counted, since a carrier is held only weakly or loosely, and a distortion that wasn't calculated might trap it. If it is counted, then by HSE06's own states, at +2, +1, 0, −1, −2, −3 and −4, the uncounted state at a charge of −4 misses being stable by 0.39 eV. The energy of so spread an electron depends on the cell. At its one k-point, the perfect crystal's lowest empty level lies 0.00 eV above the conduction-band bottom, and the electron gains up to 0.12 eV by exchange with itself.", "In r²SCAN another spin lay about as low at a charge of +2, 0 and −1. The hybrid may not have been run with that spin, so such a charge may be more stable than it seems here.", "The remaining notes are on the crystal's structure and ground state.", "The crystal lies 58 meV per atom above another structure of this formula, one built by analogy with a form of Ca₂Nb₂O₇, in space group P2_1.", "Another structure of this formula, a measured one (COD 1001177) in space group Fd-3m, lies 42 meV per atom below the crystal."]}, "run_times": {"this_property": ["Our DFT code, r²SCAN single point (11 atoms, 60 k-points): 6 s on 4 vCPUs (AMD EPYC).", "Our DFT code, HSE06 single point with band energies (11 atoms, 30 k-points, bands at 7 k-points): 57 s on 16 vCPUs (AMD EPYC).", "Our DFT code, r²SCAN single point with band energies (11 atoms, 135 k-points, bands at 4 k-points): 7 s on 4 vCPUs (AMD EPYC).", "Our DFT code, r²SCAN DFPT Γ-point phonons, permittivity and Born charges with their ground state (11 atoms, 60 k-points, further k-points of its own for the field's response): 20 s on 16 vCPUs (AMD EPYC).", "pydefect, finite-size charge corrections, 55 runs: 2 to 4 s each on 4 vCPUs (AMD EPYC), summing to 2.8 min.", "Its runs, timed or not, include those on the perfect crystal, and the semilocal search for the defect's structures."]}}